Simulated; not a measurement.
{"formula": "Fe5B3", "space_group": "I4/mcm", "property": "relaxed structure and formation energy", "method": {"name": "r²SCAN", "program": "dft", "known_error": "On magnetic metals in our tests, it missed measured formation enthalpies by 0.08 eV per atom and volumes by 2% on average. Its competing phases and elements may have used one too. Put on one zero, their energies agreed within 0.13 meV per atom in nine of ten, but about one magnetic run in fifty ended in another state."}, "notes": ["A learned potential took the relaxation's first steps, and DFT finished it. No distortion of lower symmetry was looked for, except any that an order of spins or orbitals brings, so the crystal may be unstable against one.", "The hull is built from a list of measured and predicted phases of these elements, in the same method. Most of those were relaxed by a learned potential and then loosely by DFT, which in a few left the potential's cell as it was.", "In our tests the cohesive energies of 22 transition metals missed by 0.4 eV per atom on average, and a compound carries its elements' errors in proportion.", "The states at the Fermi level are averaged over about 0.1 eV.", "A label such as Fe1 counts that element's sites, in the structure's order.", "The formation energy is relative to ferromagnetic bcc Fe and α-rhombohedral B.", "Our list of phases has no other structure of this formula, so none was compared.", "r²SCAN puts the magnetic metals Cr, Fe and Co too low in energy beside many of their compounds, so one that has been made can seem unstable, most of all where that element is among its competing phases. In our tests, the formation energies of CoSb, Co₂P, Zr₂Co, HfCo₂, FeGe, FeSi and Cr₃Si lay about 0.1 to 0.2 eV per atom above measured ones, but those of Pt's alloys with Cr or Fe (CrPt₃, FePt, FePt₃ and Fe₃Pt) lay about as far below.", "r²SCAN can give a metal moments that are too large, or that the real one lacks, and can choose the wrong order."], "structure": {"cell": {"a": 5.377, "c": 9.922}, "sites": [["Fe", "4c", 0, 0, 0], ["Fe", "16l", 0.1705, 0.6705, 0.1466], ["B", "4a", 0, 0, 0.25], ["B", "8h", 0.3819, 0.8819, 0]], "relaxed_in": "r²SCAN", "before_relaxation": {"source": "a calculated one, made by putting other elements into a structure from the Materials Project or the Crystallography Open Database and relaxing it with the learned potential PET-OMat", "space_group": "I4/mcm", "cell": {"a": 5.316, "c": 9.958}, "sites": [["Fe", "4c", 0, 0, 0], ["Fe", "16l", 0.1705, 0.6705, 0.1463], ["B", "4a", 0, 0, 0.25], ["B", "8h", 0.3797, 0.8797, 0]]}}, "values": {"formation_energy_eV_per_atom": -0.239, "energy_above_hull_meV_per_atom": 12, "cohesive_energy_eV_per_atom": 5.48, "band_gap_eV": 0.0, "states_at_fermi_level_per_eV_per_atom": 0.46, "unenhanced_sommerfeld_coefficient_mJ_per_K2_per_mol_of_atoms": 1.07, "density_g_per_cm3": 7.22, "volume_Å3_per_atom": 8.96, "magnetic_order": "ferromagnetic", "kind_of_order_is_decided_in_this_method": true, "net_moment_μB_per_formula_unit": 11.56, "dimensions_of_bonding": 3, "is_polar": false, "nearest_neighbours_Å": {"B–B": 1.8, "Fe–B": 2.15}, "neighbours": {"Fe1": "6 B (4 at 2.15 and 2 at 2.48 Å) and 8 Fe at 2.47 Å [FeB₆ octahedron, uneven bonds]", "Fe2": "5 B (2 at 2.15, 1 at 2.17 and 2 at 2.24 Å) and 11 Fe at 2.38 to 2.91 Å", "B1": "10 Fe (8 at 2.24 and 2 at 2.48 Å)", "B2": "1 B at 1.80 Å and 8 Fe (6 at 2.15 and 2 at 2.17 Å)"}, "lowest_mixture_of_other_formulas": [{"formula": "Fe3B2", "space_group": "P4/mbm", "share_of_atoms": 0.625, "formation_energy_eV_per_atom": -0.254, "structure_is_from": "OQMD"}, {"formula": "Fe2B", "space_group": "I4/mcm", "share_of_atoms": 0.375, "formation_energy_eV_per_atom": -0.243, "structure_is_from": "the Materials Project"}], "energy_above_that_mixture_meV_per_atom": 12}, "run_times": {"relaxation_and_ground_state": ["The learned potential PET-OMat, first guess at the structure, which DFT may not use (16 atoms): 9 s on 4 vCPUs (AMD EPYC).", "r²SCAN single point, 19 runs: from 7 s (16 atoms, 75 k-points, spin-polarised) to 3.1 min (16 atoms, 300 k-points, spin-polarised, light settings) on 4 vCPUs, summing to 19 min.", "r²SCAN single point, 4 runs (spin-polarised, light settings): from 7 s (16 atoms, 245 k-points) to 18 s (32 atoms, 150 k-points) on 16 vCPUs, summing to 56 s.", "r²SCAN single point, 2 runs (spin-polarised, light settings): 3 s (16 atoms, 300 k-points) and 4 s (64 atoms, 98 k-points) on one H100 GPU.", "r²SCAN relaxation, 2 runs (spin-polarised): 4 s (16 atoms, 245 k-points, 6 steps) and 4 s (32 atoms, 128 k-points, 5 steps) on one H100 GPU.", "r²SCAN relaxation, 2 runs (spin-polarised, 7 steps): 53 s (64 atoms, 64 k-points) and 56 s (32 atoms, 128 k-points) on 16 vCPUs (AMD EPYC).", "r²SCAN single point, with its SCF unconverged, 2 runs (spin-polarised, light settings): 4.8 min (16 atoms, 300 k-points) and 4.8 min (32 atoms, 150 k-points) on 4 vCPUs (Intel Xeon).", "r²SCAN single point, 2 runs (spin-polarised, light settings): 22 s (16 atoms, 300 k-points) and 2.1 min (32 atoms, 150 k-points) on one H100 GPU.", "r²SCAN single point with band energies (16 atoms, 600 k-points, bands at 153 k-points, spin-polarised): 16 s on 16 vCPUs (AMD EPYC).", "Together these used 2.7 vCPU-hours and 2.7 min of an H100."]}}